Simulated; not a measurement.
{"formula": "Ba4P2Se", "space_group": "I4_1/amd", "property": "orbital make-up of the electronic states", "method": {"name": "r²SCAN+rVV10, with Löwdin's projections of the states", "program": "our DFT code", "known_error": "In our tests on 61 crystals, our DFT code and VASP agreed within 0.05 eV on a centre and 1 point on a share nine times in ten, but another choice of orbitals often changes a share by 10 to 60% of itself, and typically moves a centre by 0.1 eV, or by 0.3 for an early metal's d and 0.7 for a metal's p."}, "notes": ["Our DFT code projects the states on free atoms' orbitals, made orthogonal by Löwdin's method, and our own script averages over energy, so counts and shares are approximate.", "A shell's centre is the mean energy of the middle 80% of its filled states, over all its element's atoms, and its marks are the means around their 10% and 90% points. Its count includes its share of the bonds, so a formally empty shell has one too.", "Energies are from the valence-band top, and states are counted down to −17 eV. A shell may have gaps between its marks, so its centre is a mean and needn't be a level. Weight in a distant band can pull a mark far out, and the centre too.", "The shares of the highest filled and the lowest empty state are means over any states that are degenerate with them. Those within 0.3 eV can differ, since a flatter band nearby can outweigh that state.", "The empty d shell of Ba is projected on for the shares, and not for the counts.", "The d shell of Ba is wide enough to take in part of the neighbours' states, so its weight in the filled states can be too high.", "These states are calculated without spin–orbit coupling, which would split Ba 5p and Se 4p."], "caution": "Some of these results are doubtful; see the notes after them.", "structure": {"origin_choice": 2, "cell": {"a": 10.159, "c": 10.471}, "sites": [["Ba", "16h", 0, 0.0616, 0.7106], ["P", "8c", 0, 0, 0], ["Se", "4b", 0, 0.25, 0.375]], "relaxed_in": "r²SCAN+rVV10", "starting_structure": "a calculated one from the Alexandria database"}, "values": {"filled_shells": {"Ba 5p": {"electrons_per_atom": 6.0, "centre_eV": -13.2, "lower_mark_eV": -13.6, "upper_mark_eV": -12.7}, "P 3p": {"electrons_per_atom": 5.0, "centre_eV": -0.82, "lower_mark_eV": -1.7, "upper_mark_eV": -0.4}, "Se 4p": {"electrons_per_atom": 5.4, "centre_eV": -2.51, "lower_mark_eV": -2.7, "upper_mark_eV": -2.0}}, "shares_within_0.3_eV_of_the_valence_band_top_percent": {"P 3p": 76, "Ba 5d": 20, "the rest": 3}, "shares_within_0.3_eV_of_the_conduction_band_bottom_percent": {"Ba 5d": 52, "P 3p": 3, "the rest": 45}, "shares_of_the_highest_filled_state_percent": {"P 3p": 80, "Ba 5d": 18, "the rest": 2}, "shares_of_the_lowest_empty_state_percent": {"Ba 5d": 26, "the rest": 74}}, "ground_state": {"method": "r²SCAN+rVV10", "program": "our DFT code", "energy_above_hull_meV_per_atom": 86, "magnetic_order": "none"}, "notes_on_the_results": {"notes": ["The highest energy at which Ba 5p holds most of the states is −12.91 eV, and the next band begins 0.70 eV above that.", "The rest of the states lies in shells that aren't named, such as most elements' outer s, or in no orbital, as between the atoms. At the conduction-band bottom it is so large that the named shells are a poor description. Most metals' empty p shells aren't projected on, so their neighbours' counts and shares take in part of that weight.", "The remaining notes are on the crystal's structure and ground state.", "At its size, the gap in r²SCAN+rVV10 is typically 20 to 40% too narrow, by our tests, and can be under half the real one."]}, "run_times": {"this_property": ["Our DFT code, r²SCAN+rVV10 single point with density of states, 2 runs (14 atoms, 4×4×4 k-mesh, 8×8×8 k-mesh for the density of states): 29 to 30 s each on 16 vCPUs (AMD EPYC).", "Of these, the runs added for the analysis of the shells (methods run: r²SCAN+rVV10) used 8.0 vCPU-minutes.", "Of these, the runs added for the analysis of the band edges (methods run: r²SCAN+rVV10) used 7.7 vCPU-minutes.", "A calculation may also rest on runs that weren't added for it."]}}